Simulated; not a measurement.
{"formula": "Ca2BiO2(AsO4)", "space_group": "Cmc2_1", "property": "point defect", "of": {"defect": "O vacancy", "site": ["O", "8b", 0.1523, 0.4977, 0.7498]}, "method": {"name": "DD-RSH-CAM supercell at one k-point, with the atoms held where r²SCAN left them after a search in PBEsol, and corrected for its size", "program": "VASP 6.6.1, with our DFT code for the band gap and the permittivities, and pydefect 0.10.1 for the correction", "known_error": "Seven anion vacancies' levels were 0.2 eV from measured ones on average."}, "notes": ["VASP then ran DD-RSH-CAM on seven of the defect's structures and on the perfect cell, with the atoms held. Those are the states that were stable in r²SCAN or might become so, and the hybrid hasn't tested any other charge. The valence-band top is the perfect cell's highest level, moved by r²SCAN's step from its k-point to the true top, and the gap of 5.8 eV is DD-RSH-CAM's by our DFT code. These values leave out spin–orbit coupling, which narrows the ground state's gap by 0.35 eV. DD-RSH-CAM's share of exact exchange falls from 100% at short range to 28% at long range, which is the inverse of the crystal's electronic permittivity, and is half way between at 0.4 Å.", "A charge more negative than −2 would be unusual for this defect, and isn't counted.", "Only the nearest neighbours are listed, so longer bonds may be left out.", "In our tests on nine oxides of Zn, Cd or main-group metals, DD-RSH-CAM's gap was always wider than the measured one, by 0.7 eV on average. So this gap may be too wide, and levels may lie nearer one edge or both than is given.", "The remaining notes are on the crystal's structure and ground state.", "With spin–orbit coupling a gap in r²SCAN is usually too narrow, so it needn't be nearer the real one than the gap without."], "caution": "Some of these results are doubtful; see the notes after them.", "values": {"host_band_gap_eV": 5.81, "stable_charges": null, "transition_levels": [{"charges": "+2/0", "above_valence_band_eV": 3.15, "below_conduction_band_eV": 2.66}, {"charges": "0/-2", "above_valence_band_eV": null, "below_conduction_band_eV": null}]}, "structure": {"cell": {"a": 8.872, "b": 11.927, "c": 5.553}, "sites": [["Ca", "8b", 0.1973, 0.1061, 0], ["Bi", "4a", 0, 0.4099, 0.0096], ["As", "4a", 0, 0.1821, 0.4561], ["O", "4a", 0, 0.0522, 0.3276], ["O", "4a", 0, 0.1823, 0.7599], ["O", "8b", 0.1523, 0.4977, 0.7498], ["O", "8b", 0.1566, 0.2447, 0.344]], "relaxed_in": "r²SCAN", "starting_structure": "a measured one from the Crystallography Open Database"}, "ground_state": {"method": "r²SCAN", "program": "our DFT code", "energy_above_hull_meV_per_atom": 0, "magnetic_order": "none"}, "notes_on_the_results": {"notes": ["Charges from +2 to −4 were calculated, in a supercell of 80 atoms whose images lie 10.5 Å apart. There, at one mean-value k-point, away from Γ, VASP relaxed 21 defect structures with PBEsol, and then, with r²SCAN, the best at each charge that the defect held. A relaxation stops, often at its first step in the second functional, once it is predicted to gain under 4 meV more in the first or 8 meV in the second, and that gain is counted. One that runs out of steps may have up to 50 meV left. The size correction (after Kumagai and Oba) uses a static permittivity of 9.8 to 14.9 by axis. Of three sites it is on the one that is lowest at a charge of +2, by 1.66 and 2.00 eV in PBEsol. Its other charges were started only there, and on another site its levels may differ. Of the four sites that O has, only three were calculated.", "The study in r²SCAN has these doubts. At a charge of −2, but for the move of the conduction-band bottom to HSE06's, electrons are bound hardly more deeply than in the perfect crystal, if at all, and may lie on the host. So that charge isn't counted. At a charge of −4, but for the move of the conduction-band bottom to HSE06's, electrons are bound hardly more deeply than in the perfect crystal, if at all, and may lie on the host. So that charge isn't counted. A separate search, for the crystal's neutral vacancies, which our DFT code relaxed from a learned potential's guesses, found this defect lower, with a formation energy at the valence-band top of 0.59 eV at a charge of 0, though perhaps on another site. So a stable charge or a level may be missing or wrong here. Whether a charge more negative than 0 is stable isn't known, since that turns on an energy that this method can't give. The hybrid ran only on its structures, so a level beside a charge of −2 and −4 isn't settled here either.", "As the Fermi level rises through the gap, the defect's charge seems to go from +2 to 0, then −2, then −4. (+2/0) lies 3.15 eV above the valence-band top and 2.66 eV below the conduction-band bottom. It takes more than one electron at once, but there the charge +1 lies 0.05 eV higher, so near that a negative U isn't shown. (0/−2) isn't settled, and came out 4.89 eV above the valence-band top and 0.91 eV below the conduction-band bottom. It takes more than one electron at once (negative U), and there the charge −1 lies 1.44 eV higher. (−2/−4) isn't settled, and came out 5.01 eV above the valence-band top and 0.80 eV below the conduction-band bottom. It takes more than one electron at once (negative U), and there the charge −3 lies 0.91 eV higher.", "Counting from the valence-band top, the study from r²SCAN's energies, in HSE06's gap of 4.5 eV, has (+2/0) at 2.37 eV; (0/−2) at 3.58 eV; (−2/−4) at 3.85 eV. That puts (+2/0) 2.16 eV, (0/−2) 0.95 eV and (−2/−4) 0.68 eV below HSE06's conduction-band bottom. Not all of that study's levels are settled.", "At a charge of +2, its 2 nearest Bi (at first 2.20 to 2.24 Å away) move about 0.3 Å outwards, and its 2 nearest Ca (at first 2.29 to 2.32 Å away) move about 0.2 Å outwards. At a charge of 0, its 2 nearest Bi (at first 2.20 to 2.24 Å away) move about 0.1 Å inwards, and its 2 nearest Ca (at first 2.29 to 2.32 Å away) move about 0.1 Å outwards. At a charge of −2, its 2 nearest Bi (at first 2.20 to 2.24 Å away) move about 0.2 Å inwards, and its 2 nearest Ca (at first 2.29 to 2.32 Å away) move about 0.2 Å outwards. At a charge of −4, one O atom nearby moves 1.5 Å, and then has 1 Bi at 2.14 Å and 2 Ca at 2.26 Å, while one other O atom moves 0.9 Å away from the site.", "At a charge of −4, DD-RSH-CAM leaves a force of 1.6 eV/Å, net of any in the perfect cell, on an atom, so that state might gain up to some tenths of an eV by relaxing.", "At a charge of −2 at least one starting structure didn't settle, or rearranged the whole cell, and is left out. At a charge of −4 the defect has more electrons than its kind usually holds. The extra electrons may be trapped on the host's atoms beside it, and no run shows whether they would be lower if trapped far away.", "The remaining notes are on the crystal's structure and ground state.", "Without spin–orbit coupling, a wide gap in r²SCAN of an oxide of Bi is typically within about 10% of the measured edge of absorption."]}, "run_times": {"this_property": ["Our DFT code, r²SCAN DFPT permittivity and Born charges with their ground state (20 atoms, 36 k-points, further k-points of its own for the field's response): 17 s on 16 vCPUs (AMD EPYC).", "Our DFT code, RPA@r²SCAN dielectric matrix at one q-point with its ground state (20 atoms, 2 k-points, 1,226 empty bands, 150 eV screening cutoff): 29 s on 16 vCPUs (AMD EPYC).", "Our DFT code, DD-RSH-CAM single point (20 atoms, 36 k-points): 1.8 min on 16 vCPUs (AMD EPYC).", "Our DFT code, DD-RSH-CAM's screened stand-in single point with band energies (20 atoms, 36 k-points, bands at 2 k-points): 2.4 min on 16 vCPUs (AMD EPYC).", "Our DFT code, r²SCAN single point (20 atoms, 36 k-points): 14 s on 4 vCPUs (AMD EPYC).", "Our DFT code, HSE06 single point with band energies (20 atoms, 36 k-points, bands at 2 k-points): 82 s on 16 vCPUs (AMD EPYC).", "Our DFT code, r²SCAN single point with band energies (20 atoms, 64 k-points, bands at 4 k-points): 23 s on 4 vCPUs (AMD EPYC).", "Our DFT code, r²SCAN DFPT Γ-point phonons, permittivity and Born charges with their ground state (20 atoms, 36 k-points, further k-points of its own for the field's response): 98 s on 4 vCPUs (AMD EPYC 9R45).", "pydefect, finite-size charge corrections, 31 runs: 2 to 4 s each on 4 vCPUs, summing to 77 s.", "Its runs, timed or not, include those on the perfect crystal, and the semilocal search for the defect's structures."]}}